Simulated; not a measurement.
{"formula": "Mn2Mo3O8", "space_group": "P6_3mc", "property": "Bader charges", "method": {"name": "r²SCAN+U (U = 1.7 eV on Mn and 2.7 eV on Mo), with Bader's analysis of the density", "program": "our DFT code", "known_error": "In our tests on over 100 crystals, our DFT code's and VASP's mean charges of an element differed by 0.01 e in the median, and by about 0.3 e at most, in perchlorates, where our DFT code's match a calculation with all the electrons."}, "notes": ["Sites are numbered by element in the order of the structure's list, and are given only where an element's atoms differ by 0.05 e or more.", "A Bader charge is not an oxidation state: in a salt it's usually smaller, and in an alloy it also counts how the atoms share the space.", "Our own script averages the atoms' charges, and gives any maximum of the density on a bond between two like atoms of a non-metal or metalloid to those atoms.", "The remaining notes are on the crystal's structure and ground state.", "In our tests on oxides, the gap in r²SCAN with a U missed measured ones by 0.5 eV on average, and was about as often too wide as too narrow.", "r²SCAN+U can choose the wrong magnetic order, or give one to a crystal that really has none.", "A U works against bonds between atoms of Mo or W, and favours moments in their place: in our tests with r²SCAN, it removed the pairs of MoO₂'s measured structure, and took the real La₂Mo₂O₇ from 9 to 67 meV per atom above the hull. This crystal has such bonds, so its energy above the hull is probably too high."], "caution": "The crystal's structure or ground state is in some doubt; see the notes after the results.", "values": {"mean_charges_e": {"Mn": 1.56, "Mo": 2.15, "O": -1.2}, "charges_of_unlike_sites_e": {"Mn1": 1.53, "Mn2": 1.59, "O1": -1.03, "O2": -1.28, "O3": -1.12, "O4": -1.3}, "mean_basin_volumes_Å3": {"Mn": 10.8, "Mo": 10.0, "O": 12.3}}, "structure": {"cell": {"a": 5.798, "c": 10.303}, "sites": [["Mn", "2b", "1/3", "2/3", 0], ["Mn", "2b", "1/3", "2/3", 0.4381], ["Mo", "6c", 0.1453, 0.8547, 0.702], ["O", "2a", 0, 0, 0.0637], ["O", "2b", "1/3", "2/3", 0.8031], ["O", "6c", 0.1644, 0.8356, 0.3159], ["O", "6c", 0.4876, 0.5124, 0.5929]], "relaxed_in": "r²SCAN+U (U = 1.7 eV on Mn and 2.7 eV on Mo)", "starting_structure": "a measured one from the Crystallography Open Database"}, "ground_state": {"method": "r²SCAN+U", "program": "our DFT code", "energy_above_hull_meV_per_atom": 72, "magnetic_order": "antiferromagnetic"}, "notes_on_the_results": {"notes": ["The remaining notes are on the crystal's structure and ground state.", "Started from a learned potential's guess instead, DFT relaxes the crystal into another form, with space group P6_3mc and 12.45 Å³ per atom, which is 16 meV per atom lower, and which the energy above the hull doesn't count."]}, "run_times": {"this_property": ["Our DFT code, r²SCAN+U single point with Bader charges (26 atoms, 192 k-points, spin-polarised): 50 s on 16 vCPUs (AMD EPYC)."]}}